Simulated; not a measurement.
{"formula": "Hg2AsBr", "space_group": "Pmma", "property": "orbital make-up of the electronic states", "method": {"name": "r²SCAN+rVV10, with Löwdin's projections of the states", "program": "our DFT code", "known_error": "In our tests on 61 crystals, our DFT code and VASP agreed within 0.05 eV on a centre and 1 point on a share nine times in ten, but another choice of orbitals often changes a share by 10 to 60% of itself, and typically moves a centre by 0.1 eV, or by 0.3 for an early metal's d and 0.7 for a metal's p."}, "notes": ["Our DFT code projects the states on free atoms' orbitals, made orthogonal by Löwdin's method, and our own script averages over energy, so counts and shares are approximate.", "A shell's centre is the mean energy of the middle 80% of its filled states, over all its element's atoms, and its marks are the means around their 10% and 90% points. Its count includes its share of the bonds, so a formally empty shell has one too.", "Energies are from the valence-band top, and states are counted down to −17 eV. A shell may have gaps between its marks, so its centre is a mean and needn't be a level. Weight in a distant band can pull a mark far out, and the centre too.", "The shares of the highest filled and the lowest empty state are means over any states that are degenerate with them. Those within 0.3 eV can differ, since a flatter band nearby can outweigh that state.", "These states are calculated without spin–orbit coupling, which would split Br 4p and Hg 5d.", "The remaining notes are on the crystal's structure and ground state.", "Without spin–orbit coupling, a narrow gap in r²SCAN+rVV10 of a compound of Sb, Te, Hg or Tl can be too wide as well as too narrow."], "caution": "Some of these results are doubtful; see the notes after them.", "values": {"filled_shells": {"Hg 5d": {"electrons_per_atom": 9.9, "centre_eV": -6.15, "lower_mark_eV": -6.9, "upper_mark_eV": -5.4}, "As 4s": {"electrons_per_atom": 1.8, "centre_eV": -10.41, "lower_mark_eV": -11.5, "upper_mark_eV": -4.6}, "As 4p": {"electrons_per_atom": 4.1, "centre_eV": -2.07, "lower_mark_eV": null, "upper_mark_eV": -0.4}, "Br 4p": {"electrons_per_atom": 5.7, "centre_eV": -1.79, "lower_mark_eV": -4.1, "upper_mark_eV": -0.6}}, "shares_within_0.3_eV_of_the_valence_band_top_percent": {"As 4p": 64, "Br 4p": 22, "Hg 5d": 8, "the rest": 6}, "shares_within_0.3_eV_of_the_conduction_band_bottom_percent": {"As 4s": 22, "Br 4p": 11, "As 4p": 6, "Hg 5d": 4, "the rest": 57}, "shares_of_the_highest_filled_state_percent": {"As 4p": 79, "Hg 5d": 11, "Br 4p": 5, "the rest": 5}, "shares_of_the_lowest_empty_state_percent": {"As 4s": 24, "Br 4p": 12, "Hg 5d": 5, "the rest": 59}}, "structure": {"cell": {"a": 7.231, "b": 4.727, "c": 6.988}, "sites": [["Hg", "2a", 0, 0, 0], ["Hg", "2f", 0.25, 0.5, 0.3814], ["As", "2e", 0.25, 0, 0.2486], ["Br", "2f", 0.25, 0.5, 0.7755]], "relaxed_in": "r²SCAN+rVV10", "starting_structure": "a calculated one from the Alexandria database"}, "ground_state": {"method": "r²SCAN+rVV10", "program": "our DFT code", "energy_above_hull_meV_per_atom": 26, "magnetic_order": "none"}, "notes_on_the_results": {"notes": ["Part of As 4p lies far down, among the s bands, which pull its lower mark down to −6.4 eV, so that isn't given as a value.", "At the conduction-band bottom the band is so light that few k-points lie near it, so the shares within 0.3 eV of it may be off by 10 points.", "The rest of the states lies in shells that aren't named, such as most elements' outer s, or in no orbital, as between the atoms. At the conduction-band bottom it is so large that the named shells are a poor description. Most metals' empty p shells aren't projected on, so their neighbours' counts and shares take in part of that weight."]}, "run_times": {"this_property": ["Our DFT code, r²SCAN+rVV10 single point with density of states (8 atoms, 120 k-points, 768-point k-mesh for the density of states): 19 s on 16 vCPUs (Intel Xeon)."]}}